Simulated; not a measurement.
{"formula": "LaFeSi2", "space_group": "Cmcm", "property": "magnetic ground state among collinear orders", "method": {"name": "r²SCAN", "program": "dft", "known_error": "On metals of V to Ni other than oxides and halides in our tests, it told rightly whether a magnet has a net moment or is an antiferromagnet in 82 of 96, made strong magnets' net moments 14% too large on average, and gave moments to 13 of 22 that have no magnetic order."}, "notes": ["The moments are spins alone, and a site's is that within a sphere whose radius is about 0.4 of its atom's shortest bond.", "r²SCAN puts the magnetic metals Cr, Fe and Co too low in energy beside many of their compounds, so one that has been made can seem unstable, most of all where that element is among its competing phases.", "r²SCAN can give a metal moments that are too large, or that the real one lacks, and can choose the wrong order."], "caution": "Some of these results are doubtful; see the notes after them.", "values": {"magnetic_order": "antiferromagnetic", "kind_of_order_is_decided_in_this_method": true, "net_moment_μB_per_formula_unit": 0.0, "site_moments_μB": {"Fe": [2.28, -2.28]}, "list_of_orders": [{"order": "parallel spins", "energy_meV_per_magnetic_atom": 0}, {"order": "spins opposed in none of the Fe–Fe pairs at 2.93 Å, none at 4.08 Å, none at 4.20 Å and all at 8.97 Å", "energy_meV_per_magnetic_atom": 1.3}, {"order": "the ground state's order (spins opposed in half of the Fe–Fe pairs at 2.93 Å, all at 4.08 Å, all at 4.20 Å and half at 8.97 Å)", "energy_meV_per_magnetic_atom": 30}, {"order": "spins opposed in 1/4 of the Fe–Fe pairs at 2.93 Å, half at 4.08 Å, half at 4.20 Å and 1/4 at 8.97 Å", "energy_meV_per_magnetic_atom": 70}, {"order": "spins opposed in all of the Fe–Fe pairs at 2.93 Å, none at 4.08 Å, none at 4.20 Å and all at 8.97 Å", "energy_meV_per_magnetic_atom": 110}]}, "structure": {"cell": {"a": 4.224, "b": 17.221, "c": 4.092}, "sites": [["La", "4c", 0, 0.1051, 0.25], ["Fe", "4c", 0, 0.7498, 0.25], ["Si", "4c", 0, 0.3158, 0.25], ["Si", "4c", 0, 0.4632, 0.25]], "relaxed_in": "r²SCAN", "starting_structure": "a calculated one from the Materials Project"}, "ground_state": {"method": "r²SCAN", "program": "dft", "energy_above_hull_meV_per_atom": 3}, "notes_on_the_results": {"notes": ["By their coarse meshes of k-points, the list's energies can be several meV off.", "An estimate puts this formula's other structure higher. It rests on a stored DFT result in the DFT code's r²SCAN.", "Spins are opposed in half of the Fe–Fe pairs at 2.94 Å and in all at 4.09 Å. The spins form alternating (111) layers, 2.9 Å apart.", "This is the lowest state found from ten collinear starts. The list's distances and energies, per Fe, are from rougher runs with fewer k-points, on the structure relaxed from parallel spins. With the two compared states relaxed and with the full k-points, this state lies 22 meV per Fe below parallel spins. The list leaves out further states, from +110 up.", "In its magnetic order, a distortion strains the crystal by up to 0.8%, which is averaged out in the structure that is given."]}}